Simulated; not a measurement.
{"formula": "Cu2MoTe4", "space_group": "I-42m", "property": "electronic permittivity and Born charges", "method": {"name": "HSE06 perturbation theory, with the ions held, on the structure from r²SCAN+rVV10", "program": "dft", "known_error": "In our tests of HSE06 on 19 crystals without moments, the electronic permittivity was typically 2% from the measured one, and at worst 35% too low."}, "notes": ["The indices and the reflectance, at normal incidence, hold well below the gap and above the vibrations, and the polarisability is by Clausius and Mossotti's relation. A single permittivity is a mean over directions, and the single index and the reflectance follow from the mean electronic permittivity. The principal indices are listed lowest first, and the birefringence is their spread.", "Tensors have x along a and y in the plane of a and b, and a Born tensor is that of the atom at its site's listed position, with a row for each direction of the field.", "The structure's stability wasn't tested in HSE06.", "The values leave out spin–orbit coupling.", "The remaining notes are on the crystal's structure and ground state.", "r²SCAN+rVV10 puts Cu's and Ag's filled d levels too high, so such a compound's gap is typically 0.6 to 1.1 eV too narrow, and can close."], "caution": "Some of these results are doubtful; see the notes after them.", "values": {"electronic_permittivity": 10.8, "refractive_index": 3.29, "principal_refractive_indices": [3.146, 3.355, 3.355], "birefringence": 0.209, "reflectance_below_the_gap": 0.285, "electronic_polarisability_Å3_per_formula_unit": 35.3, "electronic_permittivity_tensor": [[11.3, 0, 0], [0, 11.3, 0], [0, 0, 9.9]], "born_charges_e": [{"site": "Cu", "mean": 0.01, "tensor": [[0.09, 0, 0], [0, -0.03, 0], [0, 0, -0.04]]}, {"site": "Mo", "mean": 1.58, "tensor": [[1.89, 0, 0], [0, 1.89, 0], [0, 0, 0.97]]}, {"site": "Te", "mean": -0.4, "tensor": [[-0.49, -0.71, -1.13], [-0.71, -0.49, -1.13], [-0.54, -0.54, -0.22]]}]}, "structure": {"cell": {"a": 5.726, "c": 11.769}, "sites": [["Cu", "4c", 0, 0.5, 0], ["Mo", "2a", 0, 0, 0], ["Te", "8i", 0.2514, 0.2514, 0.1331]], "relaxed_in": "r²SCAN+rVV10", "starting_structure": "a guess, made by putting other elements into a structure that a learned potential had relaxed, and scaling its cell"}, "ground_state": {"method": "r²SCAN+rVV10", "program": "dft", "energy_above_hull_meV_per_atom": 53, "magnetic_order": "none"}, "notes_on_the_results": {"notes": ["Where the gap without exact exchange is narrow or closed, as it is here, HSE06's electronic permittivity can be far off."]}, "run_times": {"this_property": ["HSE06 single point (7 atoms, 75 k-points): 52 s on 16 vCPUs (Intel Xeon).", "HSE06 DFPT permittivity and Born charges with their ground state (7 atoms, 75 k-points, further k-points of its own for the field's response): 3.2 min on 32 vCPUs (Intel Xeon).", "Together these used 1.9 vCPU-hours."]}}